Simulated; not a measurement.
{"formula": "BiSnSbO6", "space_group": "P312", "property": "point defect", "of": {"defect": "N on O's site"}, "method": {"name": "DD-RSH-CAM supercell at one k-point, with the atoms held where r²SCAN left them after a search in PBEsol, and corrected for its size", "program": "VASP 6.6.1, with our DFT code for the band gap and the permittivities, and pydefect 0.10.1 for the correction", "known_error": "Four deep acceptors' levels were 0.4 to 1.2 eV deeper than measured."}, "notes": ["Charges from +1 to −1 were calculated, in a supercell of 72 atoms whose images lie 9.9 Å apart. There, at one mean-value k-point, away from Γ, VASP relaxed ten defect structures with PBEsol, and then, with r²SCAN, the best at each charge that the defect held. A relaxation stops, often at its first step in the second functional, once it is predicted to gain under 4 meV more in the first or 8 meV in the second, and that gain is counted. One that runs out of steps may have up to 50 meV left. The size correction (after Kumagai and Oba) uses a static permittivity of 23 to 25 by axis.", "Only the nearest neighbours are listed, so longer bonds may be left out.", "In our tests on nine oxides of Zn, Cd or main-group metals, DD-RSH-CAM's gap was always wider than the measured one, by 0.7 eV on average. So this gap may be too wide, and levels may lie nearer one edge or both than is given.", "The remaining notes are on the crystal's structure and ground state.", "With spin–orbit coupling a gap in r²SCAN is usually too narrow, so it needn't be nearer the real one than the gap without."], "caution": "Some of these results are doubtful; see the notes after them.", "values": {"host_band_gap_eV": 4.21, "stable_charges": [0, -1], "transition_levels": [{"charges": "0/-1", "above_valence_band_eV": 1.89, "below_conduction_band_eV": 2.33}]}, "structure": {"cell": {"a": 5.357, "c": 4.965}, "sites": [["Bi", "1a", 0, 0, 0], ["Sn", "1d", "1/3", "2/3", 0.5], ["Sb", "1f", "2/3", "1/3", 0.5], ["O", "6l", 0.3697, 0.01, 0.2791]], "relaxed_in": "r²SCAN", "starting_structure": "a calculated one, made by putting other elements into a structure from the Materials Project or the Crystallography Open Database and relaxing it with the learned potential PET-OMat"}, "ground_state": {"method": "r²SCAN", "program": "our DFT code", "energy_above_hull_meV_per_atom": 30, "magnetic_order": "none"}, "notes_on_the_results": {"notes": ["VASP then ran DD-RSH-CAM on two of the defect's structures and on the perfect cell, with the atoms held. Those are the states that were stable in r²SCAN or might become so, and the hybrid hasn't tested any other charge. The valence-band top is the perfect cell's highest level, moved by r²SCAN's step from its k-point to the true top, and the gap of 4.2 eV is DD-RSH-CAM's by our DFT code. These values leave out spin–orbit coupling, which narrows the ground state's gap by 0.39 eV. DD-RSH-CAM's share of exact exchange falls from 100% at short range to 21% at long range, which is the inverse of the crystal's electronic permittivity, and is half way between at 0.4 Å.", "As the Fermi level rises through the gap, the defect's charge goes from 0 to −1. (0/−1) lies 1.89 eV above the valence-band top and 2.33 eV below the conduction-band bottom. No positive state was found to be stable in the gap.", "Counting from the valence-band top, the study from r²SCAN's energies, in HSE06's gap of 3.4 eV, has (0/−1) at 1.20 eV. That puts (0/−1) 2.25 eV below HSE06's conduction-band bottom.", "At a charge of −1, it has 1 Sb at 1.99 Å, 1 Sn at 2.05 Å and 1 Bi at 2.21 Å, where O had 1 Sb at 1.99 Å, 1 Sn at 2.07 Å and 1 Bi at 2.40 Å. At a charge of 0, with one unpaired electron and 79% of the atoms' spin on one N, it has 1 Sb at 2.07 Å, 1 Sn at 2.12 Å and 1 Bi at 2.38 Å, where O had 1 Sb at 1.99 Å, 1 Sn at 2.07 Å and 1 Bi at 2.40 Å.", "Another form of this crystal is 1 meV per atom lower, so this one may be unstable to a distortion that this supercell can't hold.", "The remaining notes are on the crystal's structure and ground state.", "Without spin–orbit coupling, a wide gap in r²SCAN of an oxide of Bi is typically within about 10% of the measured edge of absorption."]}, "run_times": {"this_property": ["Our DFT code, r²SCAN DFPT permittivity and Born charges with their ground state (9 atoms, 96 k-points, further k-points of its own for the field's response): 19 s on 4 vCPUs (Intel Xeon 6975P-C).", "Our DFT code, RPA@r²SCAN dielectric matrix at one q-point with its ground state (9 atoms, 2×2×2 k-mesh, 1,108 empty bands, 150 eV screening cutoff): 18 s on 16 vCPUs (Intel Xeon).", "Our DFT code, DD-RSH-CAM single point (9 atoms, 96 k-points): 42 s on 16 vCPUs (Intel Xeon).", "Our DFT code, DD-RSH-CAM's screened stand-in single point with band energies (9 atoms, 96 k-points, bands at 2 k-points): 89 s on 16 vCPUs (Intel Xeon).", "Our DFT code, r²SCAN single point (9 atoms, 96 k-points): 7 s on 4 vCPUs (AMD EPYC).", "Our DFT code, HSE06 single point with band energies (9 atoms, 96 k-points, bands at 2 k-points): 46 s on 16 vCPUs (Intel Xeon).", "Our DFT code, r²SCAN single point with band energies (9 atoms, 150 k-points, bands at 4 k-points): 14 s on 4 vCPUs (Intel Xeon).", "Our DFT code, r²SCAN DFPT Γ-point phonons, permittivity and Born charges with their ground state (9 atoms, 96 k-points, further k-points of its own for the field's response): 39 s on 16 vCPUs (Intel Xeon).", "pydefect, finite-size charge corrections, 10 runs: 2 to 3 s each on 4 vCPUs, summing to 25 s.", "Its runs, timed or not, include those on the perfect crystal, and the semilocal search for the defect's structures."]}}